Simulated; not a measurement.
{"formula": "BaCaCuF7", "space_group": "P2_1/c", "property": "band gap and magnetic moments under pressure", "method": {"name": "r²SCAN, from cells of slightly less and more volume with the shape and atoms relaxed, at 0 K", "program": "dft", "known_error": "In our tests of r²SCAN on nine mostly stiff crystals without moments, the gap's dE/d ln V was on average 1.0 eV from the measured one and its dE/dP 7 meV per GPa, though a soft crystal's error per GPa can be many times that, and those tests say nothing of a magnet's slopes."}, "notes": ["The remaining notes are on the crystal's structure and ground state.", "r²SCAN can choose the wrong magnetic order, or give one to a crystal that really has none."], "caution": "Some of these results are doubtful; see the notes after them.", "values": {"gap_slope_with_pressure_meV_per_GPa": -18.2, "gap_slope_with_log_volume_eV": 1.07, "least_direct_gap_slope_with_log_volume_eV": 0.68, "log_moment_slope_with_log_volume": 0.04, "hydrostatic_bulk_modulus_GPa": 59.0}, "structure": {"cell": {"a": 5.484, "b": 10.86, "c": 9.375, "beta": 92.14}, "sites": [["Ba", "4e", 0.232, 0.1529, 0.4805], ["Ca", "4e", 0.2251, 0.5768, 0.3619], ["Cu", "4e", 0.3085, 0.655, 0.6972], ["F", "4e", 0.0305, 0.732, 0.7736], ["F", "4e", 0.1123, 0.5266, 0.1438], ["F", "4e", 0.1426, -0.0213, 0.1086], ["F", "4e", 0.2291, 0.7406, 0.5273], ["F", "4e", 0.4136, 0.1048, 0.9058], ["F", "4e", 0.3998, 0.5563, 0.8532], ["F", "4e", 0.5036, 0.7126, 0.2717]], "relaxed_in": "r²SCAN", "starting_structure": "a calculated one from the Materials Project"}, "ground_state": {"method": "r²SCAN", "program": "dft", "energy_above_hull_meV_per_atom": 16, "band_gap_eV": 1.89, "magnetic_order": "antiferromagnetic"}, "notes_on_the_results": {"notes": ["With 2% less and more volume (steps of 0.02 in ln V), and the shape and atoms relaxed, in the same magnetic order, the pressure changes by +1.25 and −1.11 GPa, which is a bulk modulus of 59.0 GPa. Each 1% of volume changes a by 0.48%, b by 0.23% and c by 0.29%, and the angles too.", "The r²SCAN gap changes by −20 meV when squeezed and by +23 meV when stretched, so dE/d ln V is 1.07 eV and dE/dP is −18.2 meV per GPa.", "The least direct gap changes by −13 meV when squeezed and by +15 meV when stretched, so its dE/d ln V is 0.68 eV and its dE/dP is −11.5 meV per GPa.", "The integral of the spin density's size, which is 0.21 μB per atom, changes by −0.08% when squeezed and by +0.08% when stretched, so d ln m/d ln V is 0.04.", "A slope of under 1 eV in the volume is within the method's error, so even its sign is unsure.", "The remaining notes are on the crystal's structure and ground state.", "The crystal's relaxation moved far from the starting structure.", "Without a U, the gap in r²SCAN of a compound with moments on an open d shell can be several times too narrow."]}, "run_times": {"this_property": ["r²SCAN relaxation in a fixed cell, 7 runs (40 atoms, 72 k-points, spin-polarised): from 69 s (3 steps) to 5.4 min (5 steps) on 16 vCPUs, summing to 19 min.", "r²SCAN single point with band energies, 3 runs (40 atoms, 72 k-points, spin-polarised): from 92 s to 3.1 min (both of those: bands at 74 k-points) on 16 vCPUs, summing to 6.4 min.", "Together these used 6.7 vCPU-hours."]}}